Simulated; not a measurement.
{"formula": "KLiHgBr4", "space_group": "P2_1/m", "property": "Bader charges", "method": {"name": "r²SCAN+rVV10, with Bader's analysis of the density", "program": "our DFT code", "known_error": "In our tests on over 100 crystals, our DFT code's and VASP's mean charges of an element differed by 0.01 e in the median, and by about 0.3 e at most, in perchlorates, where our DFT code's match a calculation with all the electrons."}, "notes": ["Sites are numbered by element in the order of the structure's list, and are given only where an element's atoms differ by 0.05 e or more.", "A Bader charge is not an oxidation state: in a salt it's usually smaller, and in an alloy it also counts how the atoms share the space.", "Our own script averages the atoms' charges, and gives any maximum of the density on a bond between two like atoms of a non-metal or metalloid to those atoms.", "The values leave out spin–orbit coupling.", "The remaining notes are on the crystal's structure and ground state.", "The gap of a halide in r²SCAN+rVV10 is typically 25 to 35% too narrow, by our tests."], "structure": {"cell": {"a": 6.51, "b": 7.369, "c": 8.728, "beta": 101.13}, "sites": [["K", "2e", 0.2035, 0.25, 0.0603], ["Li", "2e", 0.3297, 0.25, 0.6841], ["Hg", "2e", 0.8071, 0.25, 0.6109], ["Br", "2e", 0.4508, 0.25, 0.429], ["Br", "2e", 0.6393, 0.25, 0.8988], ["Br", "4f", 0.0837, -0.0046, 0.7232]], "relaxed_in": "r²SCAN+rVV10", "starting_structure": "a calculated one from the Alexandria database"}, "values": {"mean_charges_e": {"K": 0.87, "Li": 0.89, "Hg": 0.71, "Br": -0.62}, "charges_of_unlike_sites_e": {"Br1": -0.53, "Br2": -0.75, "Br3": -0.6}, "mean_basin_volumes_Å3": {"K": 22.7, "Li": 3.7, "Hg": 23.5, "Br": 38.9}}, "ground_state": {"method": "r²SCAN+rVV10", "program": "our DFT code", "energy_above_hull_meV_per_atom": 47, "magnetic_order": "none"}, "run_times": {"this_property": ["Our DFT code, r²SCAN+rVV10 single point with Bader charges (14 atoms, 90 k-points): 11 s on 16 vCPUs (Intel Xeon)."]}}